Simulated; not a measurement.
{"formula": "Mn2Pd4Pt3", "space_group": "C2/m", "property": "orbital make-up of the electronic states", "method": {"name": "r²SCAN, with Löwdin's projections of the states", "program": "our DFT code", "known_error": "In our tests on 61 crystals, our DFT code and VASP agreed within 0.05 eV on a centre and 1 point on a share nine times in ten, but another choice of orbitals often changes a share by 10 to 60% of itself, and typically moves a centre by 0.1 eV, or by 0.3 for an early metal's d and 0.7 for a metal's p."}, "notes": ["Our DFT code projects the states on free atoms' orbitals, made orthogonal by Löwdin's method, and our own script averages over energy, so counts and shares are approximate.", "A shell's centre is the mean energy of the middle 80% of its filled states, over all its element's atoms, and its marks are the means around their 10% and 90% points. Its count includes its share of the bonds, so a formally empty shell has one too.", "Energies are from the Fermi level, and states are counted down to −12 eV. A shell may have gaps between its marks, so its centre is a mean and needn't be a level. Weight in a distant band can pull a mark far out, and the centre too.", "Densities of states are of both spins, and are converged to about 5%, except beside narrow peaks and in dips. Those at the Fermi level are averaged over about 0.1 eV, so beside a steep edge they take in its tail.", "The rest of the states lies in shells that aren't named, such as most elements' outer s, or in no orbital, as between the atoms. Most metals' empty p shells aren't projected on, so their neighbours' counts and shares take in part of that weight.", "These states are calculated without spin–orbit coupling, which would split Pt 5d.", "The remaining notes are on the crystal's structure and ground state.", "r²SCAN can give a metal moments that are too large, or that the real one lacks, and can choose the wrong order."], "structure": {"cell": {"a": 8.696, "b": 3.944, "c": 8.253, "beta": 107.93}, "sites": [["Mn", "4i", 0.335, 0, 0.7783], ["Pd", "4i", 0.0045, 0, 0.6685], ["Pd", "4i", 0.3328, 0, 0.1084], ["Pt", "2a", 0, 0, 0], ["Pt", "4i", 0.3317, 0, 0.4472]], "relaxed_in": "r²SCAN", "starting_structure": "a calculated one from the Alexandria database"}, "values": {"filled_shells": {"Mn 3d": {"electrons_per_atom": 5.4, "centre_eV": -2.93, "lower_mark_eV": -4.9, "upper_mark_eV": -1.1}, "Pd 4d": {"electrons_per_atom": 9.3, "centre_eV": -2.79, "lower_mark_eV": -5.0, "upper_mark_eV": -0.7}, "Pt 5d": {"electrons_per_atom": 9.1, "centre_eV": -3.05, "lower_mark_eV": -5.3, "upper_mark_eV": -0.6}}, "states_at_the_fermi_level_per_eV_per_atom": 0.9, "mean_states_per_eV_per_atom_in_ranges_from_the_fermi_level": {"−1.5 to 0 eV": 1.36, "−0.3 to 0 eV": 1.23, "0 to 0.3 eV": 0.54, "0 to 1.5 eV": 0.43}, "shares_at_the_fermi_level_percent": {"Pd 4d": 47, "Pt 5d": 41, "Mn 3d": 4, "the rest": 8}, "states_at_the_fermi_level_per_eV_per_atom_of_its_element": {"Mn 3d": 0.17, "Pd 4d": 0.95, "Pt 5d": 1.1}}, "ground_state": {"method": "r²SCAN", "program": "our DFT code", "energy_above_hull_meV_per_atom": 34, "magnetic_order": "antiferromagnetic"}, "notes_on_the_results": {"notes": ["Within 1.5 eV of the Fermi level the density of states, per eV and atom and averaged over about 0.1 eV, is highest (1.64) at the lower end of that range. Within 1.5 eV of the Fermi level it is lowest (0.34) at the upper end of that range."]}, "run_times": {"this_property": ["Our DFT code, r²SCAN single point with density of states (9 atoms, 500 k-points, 2,916-point k-mesh for the density of states, spin-polarised): 4.3 min on 16 vCPUs (AMD EPYC)."]}}